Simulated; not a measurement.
{"formula": "Ba3Ga5", "space_group": "P6_3/mmc", "property": "optical response and colour of a metal", "method": {"name": "r²SCAN", "program": "dft", "known_error": "In our tests on 21 metals, its reflectance near 633 nm missed the measured one by 4 percentage points in the median, but by 19 to 28 in copper, TiN and AuAl₂, and in an earlier test by 38 in VN."}, "notes": ["The spectrum is that of independent particles, without local fields or spin–orbit coupling. The free electrons' damping isn't calculated, but taken as 0.1 eV. The transitions between bands are smeared by 0.1 eV, and their lifetimes, which would smooth peaks and dips, are left out.", "A reflectance is a flat surface's at normal incidence, and the colour is that of its mirror reflection in daylight. They and ε are means over polarisations. The film is free-standing and has that mean ε, and the sunlight is AM1.5G. The sphere is far smaller than the wavelength, and a value for a range is a mean over photon energy. The dip is the lowest clear local minimum from 390 to 750 nm, and its place is only rough.", "The lowest plasmon is taken as the first energy at which ε₁ rises through zero with an ε₂ under 2, or under 5 if that zero is sharp. The strongest peak of energy loss can lie far higher. Over 8 eV ε₁ often grazes zero, so the plasmon can be many eV wide, and another zero could have counted. Its energy hasn't been tested against measurement."], "caution": "The crystal's structure or ground state is in some doubt; see the notes after the results.", "structure": {"cell": {"a": 6.113, "c": 13.705}, "sites": [["Ba", "2a", 0, 0, 0], ["Ba", "4f", "1/3", "2/3", 0.1221], ["Ga", "4f", "1/3", "2/3", 0.6266], ["Ga", "6h", 0.8583, 0.7166, 0.25]], "relaxed_in": "r²SCAN", "starting_structure": "a calculated one, made by putting other elements into a structure from the Materials Project or the Crystallography Open Database and relaxing it with the learned potential PET-OMat"}, "values": {"unscreened_plasma_energy_of_free_electrons_eV": 2.68, "least_unscreened_plasma_energy_over_polarisations_eV": 2.43, "polarisation_of_plasmon_and_onset": "along c", "lowest_plasmon_eV": 10.52, "interband_onset_eV": null, "reflectance_percent": {"450 nm": 52, "550 nm": 53, "633 nm": 52, "650 nm": 51}, "permittivity_at_633_nm": {"ε1": 5.4, "ε2": 23}, "dip_in_reflectance": {"wavelength_nm": 740, "reflectance_percent": 48}, "interband_ε2": {"0.5 eV": 46, "0.75 eV": 24, "1 eV": 20, "1.25 eV": 27, "1.5 eV": 21, "2 eV": 22, "3 eV": 16, "5 eV": 4.3}, "colour_CIELAB": {"L*": 78, "a*": -1, "b*": 0, "C*": 1}, "sunlight_absorbed_by_an_opaque_piece_percent": 47, "daylight_through_a_10_nm_film_percent": 21, "width_of_hyperbolic_range_eV": 0.0, "absorption_of_a_small_sphere_in_water_um2_per_um3": {"400 to 700 nm": 13, "700 to 1350 nm": 5.2}, "mean_interband_ε2_from_800_to_2500_nm": 25}, "ground_state": {"method": "r²SCAN", "program": "dft", "energy_above_hull_meV_per_atom": 40, "magnetic_order": "none"}, "notes_on_the_results": {"notes": ["The free electrons' plasma energy is 2.68 eV (2.4 across c and 3.1 along c). The plasmon is given for light polarised along c, where the crystal conducts best. That polarisation's ε₁ first rises through zero at 0.74 eV, but with an ε₂ of 13 that is too damped to count as a plasmon. The lowest zero that is sharp, or has little loss, is the plasmon at 10.52 eV.", "Up to 8 eV, the mean ε₂ of the transitions between bands has a local peak of 27 at 1.3 eV. For light polarised along c, the ε₂ of the transitions between bands is already over 1 at 0.3 eV, the lowest energy that is looked at, so no onset is given. A clear window, in which it stays under 1 just above the plasmon, is looked for only where the plasmon lies under 5 eV.", "At 633 nm, depending on the polarisation, it reflects 55% across c and 46% along c, a contrast of 9 points.", "The absorption of a small sphere of it in water has no strong, clear peak between 0.5 and 5 eV, but rises to 112 μm² per μm³ by 5 eV. The sphere's plasmon needs ε₁ near −3.5 and a small ε₂.", "From 2.22 eV to 3.38 eV, ε₁ is negative for one polarisation and positive for another, and that is the widest of several such stretches. But to count as hyperbolic it has to be larger in size than ε₂ in both, and no such range is 0.05 eV wide. Within that stretch it comes nearest at 2.94 eV, where ε is −4.5 + 16i across c and 4.7 + 17i along c.", "The remaining notes are on the crystal's structure and ground state.", "Learned potentials relaxed some other structures of this formula and put them higher, and DFT didn't calculate them, so one may still be lower."]}, "run_times": {"this_property": ["r²SCAN single point with independent-particle optics (16 atoms, 196 k-points, 247 bands, k·p interpolation between the k-points): 2.7 min on 4 vCPUs (AMD EPYC)."]}}